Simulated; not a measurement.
{"material": "Sc₃In on GaN(10-10)", "family": "contacts to nitride semiconductors", "design": {"semiconductor": "GaN", "face": "(10-10)", "contact": "Sc3In"}, "name": "Sc₃In on GaN(10-10)", "semiconductor": "GaN", "semiconductor_face": "(10-10)", "contact": "Sc3In", "contact_structure": "relaxed from COD 2310365", "contact_space_group": "P6_3/mmc", "spin": "none, so any magnetic order is left out", "terminating_element": null, "segregated_element": null, "method": "Periodic cells of alternating semiconductor and contact, each with two interfaces and its own orientation of the contact, which takes the strain. The learned potential PET-MAD chose each cell's endings and arrangement. Our DFT code then relaxed all but the semiconductor's middle in r²SCAN (PAW, 480 eV). A barrier joins r²SCAN's Fermi level to the bulk's HSE06 band edges through the electrostatic potential in that middle, with spin–orbit coupling in the valence edge. It and the interface energy are means of the cell's two interfaces. The interface energy is against the bulk semiconductor and the strained contact, whose strain energy is the learned potential's, at the chemical potentials given, which are in the middle of any range that is left free, and against the pure element for any added atoms. That with no reservoir has each cell at the potentials that favour it least, of those that the two crystals allow. A relaxation has settled once its forces are under 0.12 eV/Å and the next step promises under 0.03 eV, or once they are under 0.35 eV/Å and two steps have gained under 0.03 eV.", "check_against_measurements": {"summary": "This method failed its comparison with measurements on such contacts. Against published electron barriers of 13 contacts on GaN and AlN, it was 1.16 eV off (root mean square), though studies of n-type and p-type layers differ by more than that among themselves. Within one study, the difference between two contacts was 1.00 eV off, which is worse than the 0.42 eV of predicting none. AlGaN₂, BN, most compounds and interface energies are unchecked. That comparison came before the search was made to favour stoichiometric faces, and a rerun of most of its cases was still worse than predicting none. The calculated gaps of GaN and AlN are 3.15 and 5.61 eV, against a measured 3.43 (Liu et al., MRS Proceedings) and 6.02 (Physical Review B 82, 075208, 2010). So these values are this method's, and aren't known to be a real contact's.", "properties": {}}, "notes": ["every interface is clean and at 0 K; the search lets the outer 3 to 4 Å of each crystal mix, which for a reactive metal can take up most or all of the contact, as that may be only 11 Å thick", "the search is short and can miss the lowest arrangement, and the barriers have no image lowering or band bending", "the k-mesh is shifted to leave out the zone's centre, so states at a band's very edge aren't sampled; a negative barrier means that the Fermi level lies in the band, and its size is rough", "VASP supplied the band edges' small steps from the k-mesh to the true extrema, and the spin–orbit shift", "in choosing the cells, any more or less N than a stoichiometric face has was priced at whichever end of the semiconductor's range of chemical potentials favours it least"], "caution": "Some of these results are doubtful; see the notes after them.", "electron_barrier_eV": 0.74, "hole_barrier_eV": 2.41, "hse06_band_gap_eV": 3.15, "interface_energy_J_per_m2": -3.26, "interface_energy_with_no_reservoir_J_per_m2": -2.31, "values_are": "means over the cells", "cells_without_a_result": 0, "barrier_standard_error_eV": 0.27, "barrier_standard_error_is": "from the 0.27 eV by which such a contact's cells usually scatter", "chemical_potentials_against_the_elements_eV": {"Ga": -0.65, "N": -0.65, "Sc": -0.24, "In": -0.73}, "cells": [{"contact_face": "(0001)", "contact_strains_percent": [-0.9, -6.8], "area_angstrom2": 33.1, "formula": "Ga30In6N36Sc18", "electron_barrier_eV": 0.74, "hole_barrier_eV": 2.41, "interface_energy_J_per_m2": -3.26, "rough_electron_barriers_at_the_semiconductors_upper_and_lower_faces_from_the_field_in_its_middle_eV": [0.61, 0.87], "k_mesh": [6, 6, 1], "largest_force_eV_per_angstrom": 0.094, "relaxation_settled": true, "thickest_mixed_layer_angstrom": 3.5, "contact_atoms": 24, "contact_atoms_over_3.6_angstrom_from_the_semiconductors": 9, "structure_from_the_learned_potential": {"lattice_angstrom": [[3.188, 5.194, 0.0], [-3.188, 5.194, 0.0], [1.27, 1.249, 38.067]], "species": ["In", "Sc", "Sc", "Sc", "N", "N", "In", "Sc", "Sc", "Sc", "N", "N", "Ga", "Ga", "N", "Ga", "N", "N", "N", "Ga", "Ga", "N", "N", "Ga", "Ga", "Ga", "N", "Ga", "N", "Ga", "N", "Ga", "N", "Ga", "N", "Ga", "N", "Ga", "N", "Ga", "N", "Ga", "N", "Ga", "N", "Ga", "N", "Ga", "N", "Ga", "N", "Ga", "N", "Ga", "N", "Ga", "N", "N", "N", "Ga", "Ga", "Ga", "N", "Ga", "N", "N", "Ga", "N", "Ga", "Ga", "N", "N", "Sc", "N", "Sc", "Sc", "In", "N", "Sc", "Sc", "Sc", "In", "In", "Sc", "Sc", "Sc", "In", "Sc", "Sc", "Sc"], "cartesian_positions_angstrom": [[1.189, 5.511, -15.342], [-0.667, 3.172, -15.087], [-0.694, 7.932, -15.057], [-2.498, 5.573, -13.806], [0.746, 8.666, -13.702], [0.702, 2.459, -13.607], [0.313, 5.583, -12.619], [-1.072, 2.79, -12.23], [-1.055, 8.34, -12.211], [-1.591, 5.339, -10.25], [-1.603, 3.246, -10.243], [1.601, 3.12, -10.178], [1.581, 5.149, -10.102], [0.055, 7.784, -9.213], [-0.07, 0.662, -9.18], [-0.033, 2.613, -9.206], [0.06, 5.835, -9.149], [0.004, 8.429, -7.385], [-0.004, 3.234, -7.379], [-0.012, 10.385, -7.334], [0.009, 5.189, -7.319], [-1.599, 5.83, -6.442], [1.595, 5.829, -6.416], [-1.593, 7.786, -6.448], [1.594, 7.787, -6.433], [1.595, 5.19, -4.578], [1.595, 3.234, -4.615], [-1.595, 5.196, -4.587], [-1.595, 3.24, -4.608], [0.0, 2.599, -3.682], [0.0, 0.642, -3.682], [0.0, 7.792, -3.682], [0.0, 5.836, -3.682], [0.0, 0.002, -1.841], [0.0, 8.433, -1.841], [0.0, 5.196, -1.841], [0.0, 3.239, -1.841], [1.594, 2.599, -0.92], [-1.594, 5.836, -0.92], [-1.594, 2.599, -0.92], [1.594, 5.836, -0.92], [-1.594, 5.196, 0.92], [-1.594, 3.239, 0.92], [1.594, 5.196, 0.92], [1.594, 3.239, 0.92], [0.0, 7.792, 1.841], [0.0, 5.836, 1.841], [0.0, 2.599, 1.841], [0.0, 0.642, 1.841], [0.0, 5.196, 3.682], [0.0, 3.239, 3.682], [0.0, 0.002, 3.682], [0.0, 8.433, 3.682], [-1.596, 2.603, 4.586], [1.594, 5.84, 4.61], [1.596, 2.596, 4.579], [-1.593, 5.834, 4.621], [1.594, 3.234, 6.417], [-1.604, 3.243, 6.436], [1.594, 5.188, 6.427], [-1.588, 5.196, 6.45], [-0.002, 2.614, 7.326], [0.02, 5.845, 7.395], [-0.008, 7.795, 7.341], [-0.009, 0.644, 7.387], [0.027, 3.29, 9.124], [0.046, 5.234, 9.217], [-0.055, 8.396, 9.199], [-0.046, 10.333, 9.168], [1.529, 2.57, 10.094], [-1.59, 5.703, 10.211], [1.675, 5.823, 10.407], [-1.554, 2.81, 10.401], [0.461, 2.88, 11.941], [0.605, 5.112, 12.25], [-2.913, 5.889, 11.869], [-0.426, 8.15, 12.653], [-1.14, 0.952, 13.59], [0.617, 7.068, 14.982], [-2.837, 7.529, 14.196], [-0.836, 9.908, 15.046], [-1.05, 4.715, 15.07], [-0.827, 8.22, 17.698], [0.678, 5.506, 17.734], [-0.943, 2.953, 17.546], [-2.415, 5.697, 17.57], [-0.896, 4.773, 20.216], [0.716, 7.344, 20.375], [-0.764, 10.043, 20.213], [-2.383, 7.479, 20.393]]}, "structure_relaxed_in_r2scan": {"lattice_angstrom": [[3.188, 5.194, 0.0], [-3.188, 5.194, 0.0], [1.258, 1.291, 38.012]], "species": ["In", "Sc", "Sc", "Sc", "N", "N", "In", "Sc", "Sc", "Sc", "N", "N", "Ga", "Ga", "N", "Ga", "N", "N", "N", "Ga", "Ga", "N", "N", "Ga", "Ga", "Ga", "N", "Ga", "N", "Ga", "N", "Ga", "N", "Ga", "N", "Ga", "N", "Ga", "N", "Ga", "N", "Ga", "N", "Ga", "N", "Ga", "N", "Ga", "N", "Ga", "N", "Ga", "N", "Ga", "N", "Ga", "N", "N", "N", "Ga", "Ga", "Ga", "N", "Ga", "N", "N", "Ga", "N", "Ga", "Ga", "N", "N", "Sc", "N", "Sc", "Sc", "In", "N", "Sc", "Sc", "Sc", "In", "In", "Sc", "Sc", "Sc", "In", "Sc", "Sc", "Sc"], "cartesian_positions_angstrom": [[1.161, 5.456, -15.33], [-0.671, 3.138, -15.086], [-0.653, 7.882, -15.081], [-2.51, 5.559, -13.85], [0.732, 8.666, -13.734], [0.614, 2.423, -13.568], [0.249, 5.608, -12.628], [-1.154, 2.784, -12.22], [-1.156, 8.386, -12.244], [-1.591, 5.362, -10.266], [-1.587, 3.276, -10.192], [1.608, 3.143, -10.168], [1.588, 5.187, -10.164], [0.058, 7.798, -9.222], [-0.068, 0.676, -9.167], [-0.027, 2.633, -9.208], [0.066, 5.846, -9.144], [0.006, 8.439, -7.369], [0.003, 3.245, -7.357], [-0.011, 10.395, -7.352], [0.015, 5.199, -7.336], [-1.594, 5.839, -6.438], [1.599, 5.84, -6.409], [-1.587, 7.792, -6.452], [1.596, 7.795, -6.44], [1.596, 5.192, -4.59], [1.595, 3.236, -4.601], [-1.595, 5.198, -4.602], [-1.594, 3.243, -4.597], [0.0, 2.599, -3.682], [0.0, 0.642, -3.682], [0.0, 7.792, -3.682], [0.0, 5.836, -3.682], [0.0, 0.002, -1.841], [0.0, 8.433, -1.841], [0.0, 5.196, -1.841], [0.0, 3.239, -1.841], [1.594, 2.599, -0.92], [-1.594, 5.836, -0.92], [-1.594, 2.599, -0.92], [1.594, 5.836, -0.92], [-1.594, 5.196, 0.92], [-1.594, 3.239, 0.92], [1.594, 5.196, 0.92], [1.594, 3.239, 0.92], [0.0, 7.792, 1.841], [0.0, 5.836, 1.841], [0.0, 2.599, 1.841], [0.0, 0.642, 1.841], [0.0, 5.196, 3.682], [0.0, 3.239, 3.682], [0.0, 0.002, 3.682], [0.0, 8.433, 3.682], [-1.596, 2.602, 4.597], [1.595, 5.838, 4.603], [1.596, 2.594, 4.591], [-1.593, 5.832, 4.613], [1.599, 3.233, 6.413], [-1.6, 3.244, 6.428], [1.598, 5.186, 6.438], [-1.586, 5.195, 6.462], [-0.002, 2.608, 7.335], [0.021, 5.844, 7.381], [0.0, 7.795, 7.357], [-0.004, 0.639, 7.383], [0.04, 3.284, 9.109], [0.065, 5.228, 9.227], [-0.041, 8.395, 9.19], [-0.036, 10.332, 9.199], [1.54, 2.562, 10.105], [-1.575, 5.705, 10.2], [1.67, 5.829, 10.379], [-1.52, 2.8, 10.436], [0.423, 2.879, 11.877], [0.607, 5.1, 12.25], [-2.882, 5.911, 11.929], [-0.464, 8.178, 12.604], [-1.106, 1.022, 13.58], [0.638, 7.127, 14.905], [-2.769, 7.512, 14.299], [-0.86, 9.932, 14.991], [-1.056, 4.737, 15.002], [-0.875, 8.214, 17.61], [0.62, 5.47, 17.668], [-1.001, 2.937, 17.514], [-2.445, 5.694, 17.518], [-0.941, 4.77, 20.157], [0.666, 7.343, 20.315], [-0.796, 10.058, 20.151], [-2.399, 7.487, 20.344]]}}], "notes_on_the_results": {"notes": ["in cell 1 one or more of the contact's atoms have at least four N neighbours, as in their nitride, which the mixed layer's thickness can miss; the barrier is that of this reacted interface", "in cell 1 the two interfaces together hold much more N than the semiconductor's formula gives, as the search could add and remove atoms; a real contact with less N to draw on could have another barrier", "in its cell the two crystals have mixed, so the interface isn't abrupt: the barrier there is that of the mixed layer found, and not of the contact's own crystal and face, and the interface energy includes the heat of that reaction, as far as this thin cell and short search let it go", "the search could add or remove atoms at the chemical potentials given, as if from a reservoir, and the interface energy includes what that gained; had the two crystals been their only source, with pure elements left over, the same cells would give −2.31 J/m², or less if those elements reacted in turn"]}, "run_times": ["structure search with the learned potential PET-MAD, 2 runs (78 to 90 atoms): 446 to 586 s each on 16 vCPUs (AMD EPYC).", "r²SCAN relaxation in our DFT code (90 atoms): 203 s on 16 vCPUs (Intel Xeon).", "r²SCAN single point in our DFT code (90 atoms): 515 s on 16 vCPUs (AMD EPYC)."]}